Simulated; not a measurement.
{"formula": "Y5AsSe5", "space_group": "C2/m", "property": "relaxed structure and formation energy", "method": {"name": "r²SCAN+rVV10", "program": "dft", "known_error": "On compounds with a large volume per atom in our tests, it missed measured formation enthalpies by 0.06 eV per atom and volumes by 1.7% on average. Its competing phases and elements may have used any of our builds. Put on one zero, their energies agreed within 0.13 meV per atom in nine of ten, but about one magnetic run in fifty ended in another state."}, "notes": ["A learned potential took the relaxation's first steps, and DFT finished it. No distortion of lower symmetry was looked for, except any that an order of spins or orbitals brings, so the crystal may be unstable against one.", "The hull is built from a list of measured and predicted phases of these elements, in the same method. Most of those were relaxed by a learned potential and then loosely by DFT, which in a few left the potential's cell as it was.", "In our tests the cohesive energies of 22 transition metals missed by 0.4 eV per atom on average, and a compound carries its elements' errors in proportion.", "The states at the Fermi level are averaged over about 0.1 eV.", "A label such as Y1 counts that element's sites, in the structure's order.", "The formation energy is relative to hcp Y (ferromagnetic in r²SCAN+rVV10, unlike the real metal; the moments lower that metal by about 40 meV per Y atom), grey As and trigonal Se.", "Our list of phases has no other structure of this formula, so none was compared."], "values": {"formation_energy_eV_per_atom": -2.129, "energy_above_hull_meV_per_atom": 0, "cohesive_energy_eV_per_atom": 5.61, "band_gap_eV": 0.0, "states_at_fermi_level_per_eV_per_atom": 0.28, "unenhanced_sommerfeld_coefficient_mJ_per_K2_per_mol_of_atoms": 0.66, "density_g_per_cm3": 5.37, "volume_Å3_per_atom": 25.71, "magnetic_order": "none", "dimensions_of_bonding": 3, "is_polar": false, "nearest_neighbours_Å": {"Y–Se": 2.8, "Y–As": 2.82}, "neighbours": {"Y1": "2 As at 2.87 Å and 4 Se at 2.88 Å [YAs₂Se₄ octahedron]", "Y2 and Y3": "5 Se at 2.80 to 2.91 Å and 1 As at 2.82 to 2.84 Å [YSe₅As octahedron]", "As": "6 Y (2 at 2.82, 2 at 2.84 and 2 at 2.87 Å)", "Se1": "4 Y (2 at 2.80 and 2 at 2.83 Å)", "Se2 and Se3": "5 Y at 2.87 to 2.91 Å"}, "shortest_distances_of_other_pairs_Å": {"Y–Y": 3.94}, "lowest_mixture_of_other_formulas": [{"formula": "Y3Se4", "space_group": "C2/m", "share_of_atoms": 0.477, "formation_energy_eV_per_atom": -2.182, "structure_is_by_analogy": true}, {"formula": "Y3As2Se", "space_group": "Immm", "share_of_atoms": 0.273, "formation_energy_eV_per_atom": -1.972, "structure_is_from": "OQMD"}, {"formula": "Y5Se6", "space_group": "C2/m", "share_of_atoms": 0.25, "formation_energy_eV_per_atom": -2.163, "structure_is_from": "Alexandria"}], "energy_above_that_mixture_meV_per_atom": -9}, "structure": {"cell": {"a": 12.836, "b": 5.731, "c": 8.1, "beta": 108.37}, "sites": [["Y", "2a", 0, 0, 0], ["Y", "4i", 0.3371, 0, 0.6678], ["Y", "4i", 0.3398, 0, 0.1713], ["As", "2b", 0, 0.5, 0], ["Se", "2d", 0, 0.5, 0.5], ["Se", "4i", 0.1678, 0, 0.3348], ["Se", "4i", 0.1689, 0, 0.8348]], "relaxed_in": "r²SCAN+rVV10", "before_relaxation": {"source": "a calculated one from the Alexandria database", "space_group": "C2/m", "cell": {"a": 12.905, "b": 5.783, "c": 8.152, "beta": 108.45}, "sites": [["Y", "2a", 0, 0, 0], ["Y", "4i", 0.3371, 0, 0.6678], ["Y", "4i", 0.3393, 0, 0.1708], ["As", "2b", 0, 0.5, 0], ["Se", "2d", 0, 0.5, 0.5], ["Se", "4i", 0.1674, 0, 0.3346], ["Se", "4i", 0.1686, 0, 0.8342]]}}, "notes_on_the_results": {"notes": ["Through its 2 As and 4 Se, Y1 shares edges with 10 Y, and corners with 6 Y (Y–As/Se–Y 179 to 180°). Through its 1 As and 5 Se, Y2 shares edges with 9 Y, and corners with 6 Y (Y–Se/As–Y 178 to 180°). Through its 1 As and 5 Se, Y3 shares edges with 10 Y, and corners with 4 Y (Y–Se/As–Y 176 to 180°).", "The relaxed crystal is itself among the listed phases, one from Alexandria.", "No lower state came from starting with parallel spins."]}, "run_times": {"relaxation_and_ground_state": ["The learned potential PET-MAD, first guess at the structure, which DFT may not use (11 atoms): 12 s on 4 vCPUs (AMD EPYC).", "r²SCAN+rVV10 single point, 4 runs (11 atoms): from 16 s (36 k-points, spin-polarised) to 56 s (120 k-points, light settings) on 4 vCPUs, summing to 2.2 min.", "r²SCAN+rVV10 single point (11 atoms, 288 k-points): 13 s on 16 vCPUs (Intel Xeon).", "r²SCAN+rVV10 relaxation (11 atoms, 162 k-points, 4 steps): 38 s on 4 vCPUs (Intel Xeon 6975P-C).", "r²SCAN+rVV10 single point with band energies (11 atoms, 192 k-points, bands at 236 k-points): 18 s on 16 vCPUs (AMD EPYC).", "Together these used 20 vCPU-minutes."]}}